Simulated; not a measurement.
{"formula": "Ba2ThS6", "space_group": "P4_2/nmc", "property": "electronic permittivity and Born charges", "method": {"name": "HSE06 perturbation theory, with the ions held, on the structure from r²SCAN+rVV10", "program": "dft", "known_error": "In our tests of HSE06 on 19 crystals without moments, the electronic permittivity was typically 2% from the measured one, and at worst 35% too low."}, "notes": ["The indices and the reflectance, at normal incidence, hold well below the gap and above the vibrations, and the polarisability is by Clausius and Mossotti's relation. A single permittivity is a mean over directions, and the single index and the reflectance follow from the mean electronic permittivity. The principal indices are listed lowest first, and the birefringence is their spread.", "Tensors have x along a and y in the plane of a and b, and a Born tensor is that of the atom at its site's listed position, with a row for each direction of the field. An element's sites are numbered in the structure's order.", "The structure's stability wasn't tested in HSE06.", "The values leave out spin–orbit coupling.", "The remaining notes are on the crystal's structure and ground state.", "The gap in r²SCAN+rVV10 is typically 20 to 30% too narrow, by our tests."], "caution": "Some of these results are doubtful; see the notes after them.", "values": {"electronic_permittivity": 5.18, "refractive_index": 2.28, "principal_refractive_indices": [2.198, 2.313, 2.313], "birefringence": 0.115, "reflectance_below_the_gap": 0.152, "electronic_polarisability_Å3_per_formula_unit": 33.6, "electronic_permittivity_tensor": [[5.35, 0, 0], [0, 5.35, 0], [0, 0, 4.83]], "born_charges_e": [{"site": "Ba", "mean": 2.78, "tensor": [[2.86, 0, 0], [0, 2.69, 0], [0, 0, 2.79]]}, {"site": "Th", "mean": 5.25, "tensor": [[5.53, 0, 0], [0, 5.53, 0], [0, 0, 4.71]]}, {"site": "S1", "mean": -2.64, "tensor": [[-1.99, 0, 0], [0, -4.54, 0], [0, 0, -1.39]]}, {"site": "S2", "mean": -1.38, "tensor": [[-1.18, 0, 0], [0, -1.1, 0.2], [0, 0.45, -1.87]]}]}, "structure": {"origin_choice": 2, "cell": {"a": 5.499, "c": 16.002}, "sites": [["Ba", "4c", 0.75, 0.25, 0.1132], ["Th", "2a", 0.75, 0.25, 0.75], ["S", "4d", 0.25, 0.25, 0.2233], ["S", "8g", 0.25, 0.5599, 0.4185]], "relaxed_in": "r²SCAN+rVV10", "starting_structure": "a measured one from the Crystallography Open Database"}, "ground_state": {"method": "r²SCAN+rVV10", "program": "dft", "energy_above_hull_meV_per_atom": 0, "magnetic_order": "none"}, "notes_on_the_results": {"notes": ["Those differ slightly, which adds to the error of any difference between the runs, and can by itself fail a check.", "The field's k-mesh was a little too coarse. So HSE06's response is corrected by two thirds of the change that r²SCAN shows from that mesh to a converged one, since HSE06's electronic permittivity changed by about that share in our tests. Uncorrected, the mean electronic permittivity is 5.13."]}, "run_times": {"this_property": ["HSE06 single point (18 atoms, 16 k-points): 14 s on 16 vCPUs (AMD EPYC).", "HSE06 DFPT permittivity and Born charges with their ground state (18 atoms, 16 k-points): 9.1 min on 32 vCPUs (AMD EPYC).", "r²SCAN DFPT permittivity and Born charges with their ground state (18 atoms, 16 k-points): 61 s on 16 vCPUs (AMD EPYC).", "r²SCAN DFPT permittivity and Born charges with their ground state (18 atoms, 32 k-points, further k-points of its own for the field's response): 35 s on 16 vCPUs (AMD EPYC).", "Together these used 5.3 vCPU-hours."]}}